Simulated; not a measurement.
{"material": "amorphous Sm₀.₇Si₀.₃O₁.₆₅ on GaN", "family": "amorphous insulators on GaN and silicon carbide", "design": {"channel": "GaN", "host": "Sm", "guest": "Si", "share": 0.3, "nitrogen": 0}, "what": "one periodic stack of amorphous Sm₀.₇Si₀.₃O₁.₆₅ and GaN(0001), with two interfaces", "formula": "Ga120Sm28H18N120O75Si12", "method": "Quenched from the melt with the learned potential PET-MAD, and partly relaxed in r²SCAN (our DFT code) with the channel's inner planes held. The barriers use this stack's line-up, HSE06 edges for the channel, and dielectric-dependent PBE0 edges for the vibrating glass. The channel is two mirrored halves, whose backs are capped with hydrogen and face each other across a gap.", "check_against_measurements": {"summary": "Barriers for holes were compared with 18 photoemission values from three groups, mostly of simple oxides on GaN. A change of insulator within one group's values was 0.63 eV off, against 1.03 eV for predicting no change, but among the metal oxides alone it was hardly better than predicting no change. Barriers for electrons failed the same check (1.6 eV off, no better than no change), and oxynitrides, the interface's own dipole and the other properties are unchecked.", "properties": {"barrier for holes": {"bar": "missed, with an error in a change of 0.63 eV, where 0.5 was allowed and predicting no change gives 1.03", "least_change_taken_as_resolved": "0.65 eV"}}, "failed": {"barrier for electrons": "an error in a change of 1.63 eV, against a bar of 0.50 and 1.60 for predicting no change"}}, "known_limit": "Against 12 measured cases on GaN and SiC, ten of this method's conduction edges were within about 0.8 eV, as often high as low. MgO's was about 3 eV too low, and that of an oxide of Al and Ti 1.5 eV too high. So a change in the barrier for electrons between insulators was no better than predicting none. Where our DFT code holds a lanthanide's 4f shell in the core, it uses pslibrary's PAW files with an added f projector. That projector was set by agreement with VASP, so a repeat in VASP isn't wholly independent.", "caveats": ["The learned potential treated Sm as Y. DFT has Sm with its 4f shell in the core, so the edges leave out any 4f levels.", "By our own rule, a cell is partly crystallised if its cations' strongest Bragg peak is over half a perfect crystal's. Glassy ones have 0.15 to 0.4 of it, and some lie between.", "The hybrid's gaps of these glasses can miss those of real films by about 2 eV either way. Silica's is 9.9 eV against a measured 8.9 (Afanas'ev and Stesmans, 2000), and MgO's barriers on GaN are 2.3 eV for holes and 0.1 for electrons, against a measured 1.2 and 2.8 (Supardan and colleagues, 2019)."], "quench_ps": 13.8, "partly_crystallised": false, "strongest_bragg_peak_of_the_cations": 0.254, "barriers_ev": {"electrons": 2.276, "holes": 0.674}, "r2scan_gap_at_one_k_point_ev": 2.196, "largest_force_left_ev_angstrom": 0.15, "structure_from_learned_potential": {"lattice_angstrom": [[9.567, 5.524, 0.0], [-9.567, 5.524, 0.0], [0.0, 0.0, 45.666]], "sites_fractional": [["Ga", 0.9884, 0.4794, 0.6137], ["Ga", 0.1653, 0.8272, 0.6138], ["Ga", 0.0003, 0.9962, 0.6137], ["Ga", 0.171, 0.3318, 0.6179], ["Ga", 0.3301, 0.6654, 0.6174], ["Ga", 0.3315, 0.1637, 0.6123], ["Ga", 0.5009, 0.4989, 0.6134], ["Ga", 0.6652, 0.8373, 0.6164], ["Ga", 0.5081, 0.005, 0.6157], ["Ga", 0.6667, 0.3332, 0.6117], ["Ga", 0.8366, 0.6682, 0.6115], ["Ga", 0.8436, 0.1864, 0.6126], ["N", 0.1596, 0.6555, 0.6018], ["N", 0.3357, 0.9968, 0.6014], ["N", 0.165, 0.1648, 0.6007], ["N", 0.3349, 0.5005, 0.6023], ["N", 0.497, 0.8323, 0.6015], ["N", 0.4989, 0.3331, 0.5988], ["N", 0.6669, 0.6692, 0.6011], ["N", 0.8343, 0.0063, 0.603], ["N", 0.6688, 0.1683, 0.5988], ["N", 0.8332, 0.4998, 0.5996], ["N", 0.0021, 0.8338, 0.5983], ["N", 0.0162, 0.3339, 0.5975], ["Ga", 0.1661, 0.6646, 0.5584], ["Ga", 0.3341, 0.9994, 0.5579], ["Ga", 0.166, 0.1674, 0.5578], ["Ga", 0.3323, 0.4998, 0.5587], ["Ga", 0.4991, 0.8328, 0.5585], ["Ga", 0.4998, 0.3336, 0.5567], ["Ga", 0.6661, 0.6671, 0.5577], ["Ga", 0.8333, 0.0007, 0.5584], ["Ga", 0.6663, 0.166, 0.5568], ["Ga", 0.8339, 0.5, 0.5569], ["Ga", 0.0009, 0.834, 0.5566], ["Ga", 0.0028, 0.3336, 0.5563], ["N", 0.0, 0.5, 0.5435], ["N", 0.1667, 0.8333, 0.5435], ["N", 0.0, 0.0, 0.5435], ["N", 0.1667, 0.3333, 0.5435], ["N", 0.3333, 0.6667, 0.5435], ["N", 0.3333, 0.1667, 0.5435], ["N", 0.5, 0.5, 0.5435], ["N", 0.6667, 0.8333, 0.5435], ["N", 0.5, 0.0, 0.5435], ["N", 0.6667, 0.3333, 0.5435], ["N", 0.8333, 0.6667, 0.5435], ["N", 0.8333, 0.1667, 0.5435], ["Ga", 0.0, 0.5, 0.5007], ["Ga", 0.1667, 0.8333, 0.5007], ["Ga", 0.0, 0.0, 0.5007], ["Ga", 0.1667, 0.3333, 0.5007], ["Ga", 0.3333, 0.6667, 0.5007], ["Ga", 0.3333, 0.1667, 0.5007], ["Ga", 0.5, 0.5, 0.5007], ["Ga", 0.6667, 0.8333, 0.5007], ["Ga", 0.5, 0.0, 0.5007], ["Ga", 0.6667, 0.3333, 0.5007], ["Ga", 0.8333, 0.6667, 0.5007], ["Ga", 0.8333, 0.1667, 0.5007], ["N", 0.1667, 0.6667, 0.4866], ["N", 0.3333, 1.0, 0.4866], ["N", 0.1667, 0.1667, 0.4866], ["N", 0.3333, 0.5, 0.4866], ["N", 0.5, 0.8333, 0.4866], ["N", 0.5, 0.3333, 0.4866], ["N", 0.6667, 0.6667, 0.4866], ["N", 0.8333, 1.0, 0.4866], ["N", 0.6667, 0.1667, 0.4866], ["N", 0.8333, 0.5, 0.4866], ["N", 0.0, 0.8333, 0.4866], ["N", 1.0, 0.3333, 0.4866], ["Ga", 0.1667, 0.6667, 0.4438], ["Ga", 0.3333, 1.0, 0.4438], ["Ga", 0.1667, 0.1667, 0.4438], ["Ga", 0.3333, 0.5, 0.4438], ["Ga", 0.5, 0.8333, 0.4438], ["Ga", 0.5, 0.3333, 0.4438], ["Ga", 0.6667, 0.6667, 0.4438], ["Ga", 0.8333, 1.0, 0.4438], ["Ga", 0.6667, 0.1667, 0.4438], ["Ga", 0.8333, 0.5, 0.4438], ["Ga", 0.0, 0.8333, 0.4438], ["Ga", 1.0, 0.3333, 0.4438], ["N", 0.0, 0.5, 0.4298], ["N", 0.1667, 0.8333, 0.4298], ["N", 0.0, 0.0, 0.4298], ["N", 0.1667, 0.3333, 0.4298], ["N", 0.3333, 0.6667, 0.4298], ["N", 0.3333, 0.1667, 0.4298], ["N", 0.5, 0.5, 0.4298], ["N", 0.6667, 0.8333, 0.4298], ["N", 0.5, 0.0, 0.4298], ["N", 0.6667, 0.3333, 0.4298], ["N", 0.8333, 0.6667, 0.4298], ["N", 0.8333, 0.1667, 0.4298], ["Ga", 0.0, 0.5, 0.3869], ["Ga", 0.1667, 0.8333, 0.3869], ["Ga", 0.0, 0.0, 0.3869], ["Ga", 0.1667, 0.3333, 0.3869], ["Ga", 0.3333, 0.6667, 0.3869], ["Ga", 0.3333, 0.1667, 0.3869], ["Ga", 0.5, 0.5, 0.3869], ["Ga", 0.6667, 0.8333, 0.3869], ["Ga", 0.5, 0.0, 0.3869], ["Ga", 0.6667, 0.3333, 0.3869], ["Ga", 0.8333, 0.6667, 0.3869], ["Ga", 0.8333, 0.1667, 0.3869], ["N", 0.1667, 0.6667, 0.3729], ["N", 0.3333, 1.0, 0.3729], ["N", 0.1667, 0.1667, 0.3729], ["N", 0.3333, 0.5, 0.3729], ["N", 0.5, 0.8333, 0.3729], ["N", 0.5, 0.3333, 0.3729], ["N", 0.6667, 0.6667, 0.3729], ["N", 0.8333, 1.0, 0.3729], ["N", 0.6667, 0.1667, 0.3729], ["N", 0.8333, 0.5, 0.3729], ["N", 0.0, 0.8333, 0.3729], ["N", 1.0, 0.3333, 0.3729], ["H", 0.3333, 1.0, 0.3506], ["H", 0.1667, 0.1667, 0.3506], ["H", 0.3333, 0.5, 0.3506], ["H", 0.5, 0.8333, 0.3506], ["H", 0.6667, 0.6667, 0.3506], ["H", 0.6667, 0.1667, 0.3506], ["H", 0.8333, 0.5, 0.3506], ["H", 0.0, 0.8333, 0.3506], ["H", 1.0, 0.3333, 0.3506], ["Ga", 0.9958, 0.4954, 0.0041], ["Ga", 0.1628, 0.8303, 0.0038], ["Ga", 0.9989, 0.0011, 0.9977], ["Ga", 0.1657, 0.331, 0.9983], ["Ga", 0.3296, 0.6681, 0.0002], ["Ga", 0.3281, 0.164, 0.9979], ["Ga", 0.5004, 0.5013, 0.0074], ["Ga", 0.6608, 0.8347, 0.9966], ["Ga", 0.4951, 0.0002, 0.0007], ["Ga", 0.6703, 0.3405, 0.0004], ["Ga", 0.8348, 0.6711, 0.996], ["Ga", 0.8288, 0.1638, 0.0002], ["N", 0.1651, 0.6637, 0.0162], ["N", 0.3291, 0.0008, 0.0146], ["N", 0.1645, 0.1664, 0.0136], ["N", 0.3318, 0.5013, 0.0133], ["N", 0.4965, 0.832, 0.0138], ["N", 0.4967, 0.3315, 0.0136], ["N", 0.6675, 0.6699, 0.0127], ["N", 0.8292, 0.9957, 0.013], ["N", 0.6636, 0.1692, 0.0143], ["N", 0.8338, 0.5071, 0.0147], ["N", 0.9959, 0.8339, 0.0138], ["N", 0.9996, 0.3294, 0.0145], ["Ga", 0.167, 0.6665, 0.0581], ["Ga", 0.3333, 0.0008, 0.0571], ["Ga", 0.166, 0.1659, 0.0561], ["Ga", 0.331, 0.4999, 0.0573], ["Ga", 0.5003, 0.8333, 0.0565], ["Ga", 0.4992, 0.3307, 0.0573], ["Ga", 0.6697, 0.6699, 0.0566], ["Ga", 0.8332, 0.9992, 0.0559], ["Ga", 0.6667, 0.1669, 0.0568], ["Ga", 0.8331, 0.5018, 0.057], ["Ga", 0.9985, 0.8336, 0.0564], ["Ga", 0.9999, 0.3318, 0.057], ["N", 0.0, 0.5, 0.0709], ["N", 0.1667, 0.8333, 0.0709], ["N", 0.0, 0.0, 0.0709], ["N", 0.1667, 0.3333, 0.0709], ["N", 0.3333, 0.6667, 0.0709], ["N", 0.3333, 0.1667, 0.0709], ["N", 0.5, 0.5, 0.0709], ["N", 0.6667, 0.8333, 0.0709], ["N", 0.5, 0.0, 0.0709], ["N", 0.6667, 0.3333, 0.0709], ["N", 0.8333, 0.6667, 0.0709], ["N", 0.8333, 0.1667, 0.0709], ["Ga", 0.0, 0.5, 0.1137], ["Ga", 0.1667, 0.8333, 0.1137], ["Ga", 0.0, 0.0, 0.1137], ["Ga", 0.1667, 0.3333, 0.1137], ["Ga", 0.3333, 0.6667, 0.1137], ["Ga", 0.3333, 0.1667, 0.1137], ["Ga", 0.5, 0.5, 0.1137], ["Ga", 0.6667, 0.8333, 0.1137], ["Ga", 0.5, 0.0, 0.1137], ["Ga", 0.6667, 0.3333, 0.1137], ["Ga", 0.8333, 0.6667, 0.1137], ["Ga", 0.8333, 0.1667, 0.1137], ["N", 0.1667, 0.6667, 0.1278], ["N", 0.3333, 1.0, 0.1278], ["N", 0.1667, 0.1667, 0.1278], ["N", 0.3333, 0.5, 0.1278], ["N", 0.5, 0.8333, 0.1278], ["N", 0.5, 0.3333, 0.1278], ["N", 0.6667, 0.6667, 0.1278], ["N", 0.8333, 1.0, 0.1278], ["N", 0.6667, 0.1667, 0.1278], ["N", 0.8333, 0.5, 0.1278], ["N", 0.0, 0.8333, 0.1278], ["N", 1.0, 0.3333, 0.1278], ["Ga", 0.1667, 0.6667, 0.1706], ["Ga", 0.3333, 1.0, 0.1706], ["Ga", 0.1667, 0.1667, 0.1706], ["Ga", 0.3333, 0.5, 0.1706], ["Ga", 0.5, 0.8333, 0.1706], ["Ga", 0.5, 0.3333, 0.1706], ["Ga", 0.6667, 0.6667, 0.1706], ["Ga", 0.8333, 1.0, 0.1706], ["Ga", 0.6667, 0.1667, 0.1706], ["Ga", 0.8333, 0.5, 0.1706], ["Ga", 0.0, 0.8333, 0.1706], ["Ga", 1.0, 0.3333, 0.1706], ["N", 0.0, 0.5, 0.1846], ["N", 0.1667, 0.8333, 0.1846], ["N", 0.0, 0.0, 0.1846], ["N", 0.1667, 0.3333, 0.1846], ["N", 0.3333, 0.6667, 0.1846], ["N", 0.3333, 0.1667, 0.1846], ["N", 0.5, 0.5, 0.1846], ["N", 0.6667, 0.8333, 0.1846], ["N", 0.5, 0.0, 0.1846], ["N", 0.6667, 0.3333, 0.1846], ["N", 0.8333, 0.6667, 0.1846], ["N", 0.8333, 0.1667, 0.1846], ["Ga", 0.0, 0.5, 0.2275], ["Ga", 0.1667, 0.8333, 0.2275], ["Ga", 0.0, 0.0, 0.2275], ["Ga", 0.1667, 0.3333, 0.2275], ["Ga", 0.3333, 0.6667, 0.2275], ["Ga", 0.3333, 0.1667, 0.2275], ["Ga", 0.5, 0.5, 0.2275], ["Ga", 0.6667, 0.8333, 0.2275], ["Ga", 0.5, 0.0, 0.2275], ["Ga", 0.6667, 0.3333, 0.2275], ["Ga", 0.8333, 0.6667, 0.2275], ["Ga", 0.8333, 0.1667, 0.2275], ["N", 0.1667, 0.6667, 0.2415], ["N", 0.3333, 1.0, 0.2415], ["N", 0.1667, 0.1667, 0.2415], ["N", 0.3333, 0.5, 0.2415], ["N", 0.5, 0.8333, 0.2415], ["N", 0.5, 0.3333, 0.2415], ["N", 0.6667, 0.6667, 0.2415], ["N", 0.8333, 1.0, 0.2415], ["N", 0.6667, 0.1667, 0.2415], ["N", 0.8333, 0.5, 0.2415], ["N", 0.0, 0.8333, 0.2415], ["N", 1.0, 0.3333, 0.2415], ["H", 0.3333, 1.0, 0.2638], ["H", 0.1667, 0.1667, 0.2638], ["H", 0.3333, 0.5, 0.2638], ["H", 0.5, 0.8333, 0.2638], ["H", 0.6667, 0.6667, 0.2638], ["H", 0.6667, 0.1667, 0.2638], ["H", 0.8333, 0.5, 0.2638], ["H", 0.0, 0.8333, 0.2638], ["H", 1.0, 0.3333, 0.2638], ["O", 0.1114, 0.5164, 0.7811], ["O", 0.5767, 0.099, 0.8485], ["Sm", 0.4978, 0.8506, 0.6829], ["O", 0.8383, 0.3375, 0.8402], ["Sm", 0.0519, 0.0596, 0.8692], ["O", 0.7144, 0.6402, 0.7238], ["O", 0.1763, 0.3644, 0.8961], ["Si", 0.6691, 0.5602, 0.8071], ["O", 0.6269, 0.3223, 0.6518], ["O", 0.8793, 0.5508, 0.7587], ["Sm", 0.9942, 0.2734, 0.9304], ["O", 0.8179, 0.0962, 0.8211], ["O", 0.4919, 0.4718, 0.8977], ["O", 0.224, 0.3075, 0.7206], ["Sm", 0.5122, 0.6556, 0.8693], ["O", 0.6713, 0.9403, 0.7221], ["O", 0.7, 0.272, 0.7723], ["O", 0.1668, 0.7673, 0.7661], ["O", 0.9935, 0.8638, 0.8961], ["Si", 0.3949, 0.1388, 0.7178], ["Si", 0.7419, 0.9284, 0.8188], ["O", 0.4811, 0.0021, 0.7978], ["O", 0.1223, 0.5079, 0.8552], ["O", 0.248, 0.0822, 0.8367], ["Sm", 0.5689, 0.7002, 0.7507], ["O", 0.8426, 0.3196, 0.91], ["Si", 0.5778, 0.398, 0.8857], ["O", 0.9162, 0.0937, 0.8986], ["O", 0.4898, 0.0644, 0.7208], ["Sm", 0.944, 0.7644, 0.7469], ["O", 0.744, 0.5113, 0.8869], ["Sm", 0.9906, 0.5239, 0.8196], ["O", 0.5455, 0.4002, 0.7982], ["O", 0.342, 0.8731, 0.8431], ["Sm", 0.1941, 0.8967, 0.8067], ["O", 0.3205, 0.1616, 0.958], ["Sm", 0.2023, 0.7194, 0.8772], ["O", 0.1841, 0.3408, 0.9585], ["O", 0.168, 0.3276, 0.6586], ["Sm", 0.3917, 0.0854, 0.8755], ["O", 0.5081, 0.4735, 0.6562], ["O", 0.5821, 0.8647, 0.8347], ["O", 0.4446, 0.4696, 0.7522], ["Sm", 0.9827, 0.0817, 0.7817], ["O", 0.2355, 0.1338, 0.8985], ["Si", 0.3132, 0.3147, 0.7499], ["O", 0.0584, 0.7325, 0.8398], ["O", 0.0394, 0.9254, 0.7832], ["Sm", 0.6148, 0.0558, 0.7595], ["O", 0.4928, 0.2948, 0.6996], ["Sm", 0.167, 0.9629, 0.9327], ["Sm", 0.2666, 0.5048, 0.6923], ["Si", 0.1439, 0.6525, 0.9506], ["O", 0.3896, 0.2141, 0.7489], ["O", 0.8598, 0.8991, 0.8342], ["O", 0.5594, 0.032, 0.6549], ["Sm", 0.7357, 0.2262, 0.6778], ["O", 0.2945, 0.6674, 0.9589], ["O", 0.381, 0.7186, 0.7604], ["Si", 0.0044, 0.8148, 0.6661], ["O", 0.006, 0.9964, 0.9575], ["O", 0.8217, 0.1663, 0.9607], ["Sm", 0.3336, 0.3029, 0.8224], ["O", 0.3407, 0.1969, 0.6522], ["O", 0.6925, 0.3726, 0.9611], ["O", 0.5136, 0.3196, 0.8542], ["O", 0.327, 0.6714, 0.6579], ["O", 0.8904, 0.1456, 0.693], ["Sm", 0.4766, 0.8475, 0.9288], ["Sm", 0.8209, 0.8647, 0.9285], ["O", 0.7138, 0.8987, 0.7835], ["Sm", 0.8436, 0.7127, 0.8601], ["O", 0.0122, 0.9635, 0.654], ["O", 0.3769, 0.7035, 0.8929], ["O", 0.1106, 0.2532, 0.8428], ["O", 0.8575, 0.1606, 0.7508], ["O", 0.7724, 0.3577, 0.7135], ["Si", 0.1812, 0.4018, 0.8614], ["O", 0.1552, 0.5641, 0.7263], ["Si", 0.4976, 0.9528, 0.8302], ["O", 0.8796, 0.3311, 0.6424], ["Si", 0.2124, 0.6488, 0.7586], ["O", 0.6318, 0.6306, 0.8336], ["O", 0.4858, 0.9986, 0.9613], ["Sm", 0.6724, 0.6655, 0.6804], ["O", 0.7919, 0.5367, 0.8208], ["Sm", 0.6453, 0.1797, 0.9375], ["O", 0.5354, 0.2632, 0.9069], ["O", 0.1357, 0.8077, 0.6532], ["Si", 0.8403, 0.056, 0.723], ["Sm", 0.8459, 0.5173, 0.9299], ["O", 0.7115, 0.7622, 0.8895], ["O", 0.3039, 0.9124, 0.9058], ["Sm", 0.3225, 0.3172, 0.9262], ["Sm", 0.6526, 0.2855, 0.8183], ["O", 0.0829, 0.6345, 0.9178], ["O", 0.4827, 0.6587, 0.7034], ["O", 0.3376, 0.4733, 0.8469], ["O", 0.7125, 0.6492, 0.7776], ["Sm", 0.6537, 0.435, 0.746], ["O", 0.2117, 0.2559, 0.7789], ["O", 0.6165, 0.0301, 0.9033], ["O", 0.0131, 0.5066, 0.9635], ["O", 0.2437, 0.0562, 0.7045], ["Sm", 0.9301, 0.399, 0.7454], ["Sm", 0.7868, 0.1655, 0.8715], ["O", 0.6527, 0.8258, 0.6567], ["O", 0.946, 0.0015, 0.7324], ["O", 0.6371, 0.8226, 0.9566], ["O", 0.9801, 0.8024, 0.7002], ["Sm", 0.1114, 0.1344, 0.6879], ["Si", 0.4877, 0.3185, 0.6645], ["O", 0.834, 0.6838, 0.9556], ["O", 0.1477, 0.7927, 0.9636], ["O", 0.854, 0.6884, 0.6519]]}, "structure_after_r2scan": {"lattice_angstrom": [[9.567, 5.524, 0.0], [-9.567, 5.524, 0.0], [0.0, 0.0, 45.666]], "sites_fractional": [["Ga", 0.9891, 0.4785, 0.6135], ["Ga", 0.1674, 0.8272, 0.6129], ["Ga", 1.0, 0.9949, 0.6121], ["Ga", 0.1705, 0.329, 0.6164], ["Ga", 0.3321, 0.666, 0.6159], ["Ga", 0.3313, 0.1619, 0.6121], ["Ga", 0.5001, 0.4975, 0.613], ["Ga", 0.6655, 0.8402, 0.6165], ["Ga", 0.5065, 0.0032, 0.6154], ["Ga", 0.6668, 0.3318, 0.6112], ["Ga", 0.8387, 0.6661, 0.6105], ["Ga", 0.8445, 0.1858, 0.6122], ["N", 0.1598, 0.6549, 0.6013], ["N", 0.336, 0.9966, 0.6007], ["N", 0.1661, 0.1629, 0.5998], ["N", 0.3354, 0.4997, 0.6015], ["N", 0.4983, 0.8328, 0.6006], ["N", 0.4986, 0.3319, 0.5985], ["N", 0.6681, 0.6693, 0.6016], ["N", 0.8349, 0.0064, 0.6021], ["N", 0.6689, 0.1671, 0.5987], ["N", 0.8335, 0.4972, 0.5989], ["N", 0.0031, 0.832, 0.5975], ["N", 0.0161, 0.3336, 0.5969], ["Ga", 0.1657, 0.6643, 0.5582], ["Ga", 0.3343, 0.9995, 0.5578], ["Ga", 0.1665, 0.1674, 0.5575], ["Ga", 0.3324, 0.4997, 0.5584], ["Ga", 0.4995, 0.8333, 0.5583], ["Ga", 0.4995, 0.3334, 0.5566], ["Ga", 0.6662, 0.6675, 0.558], ["Ga", 0.833, 0.0009, 0.5583], ["Ga", 0.6663, 0.1658, 0.5568], ["Ga", 0.834, 0.4996, 0.5566], ["Ga", 0.0011, 0.8337, 0.5561], ["Ga", 0.0026, 0.3336, 0.556], ["N", 0.0, 0.5, 0.5435], ["N", 0.1667, 0.8333, 0.5435], ["N", 0.0, 0.0, 0.5435], ["N", 0.1667, 0.3333, 0.5435], ["N", 0.3333, 0.6667, 0.5435], ["N", 0.3333, 0.1667, 0.5435], ["N", 0.5, 0.5, 0.5435], ["N", 0.6667, 0.8333, 0.5435], ["N", 0.5, 0.0, 0.5435], ["N", 0.6667, 0.3333, 0.5435], ["N", 0.8333, 0.6667, 0.5435], ["N", 0.8333, 0.1667, 0.5435], ["Ga", 0.0, 0.5, 0.5007], ["Ga", 0.1667, 0.8333, 0.5007], ["Ga", 0.0, 0.0, 0.5007], ["Ga", 0.1667, 0.3333, 0.5007], ["Ga", 0.3333, 0.6667, 0.5007], ["Ga", 0.3333, 0.1667, 0.5007], ["Ga", 0.5, 0.5, 0.5007], ["Ga", 0.6667, 0.8333, 0.5007], ["Ga", 0.5, 0.0, 0.5007], ["Ga", 0.6667, 0.3333, 0.5007], ["Ga", 0.8333, 0.6667, 0.5007], ["Ga", 0.8333, 0.1667, 0.5007], ["N", 0.1667, 0.6667, 0.4866], ["N", 0.3333, 1.0, 0.4866], ["N", 0.1667, 0.1667, 0.4866], ["N", 0.3333, 0.5, 0.4866], ["N", 0.5, 0.8333, 0.4866], ["N", 0.5, 0.3333, 0.4866], ["N", 0.6667, 0.6667, 0.4866], ["N", 0.8333, 1.0, 0.4866], ["N", 0.6667, 0.1667, 0.4866], ["N", 0.8333, 0.5, 0.4866], ["N", 0.0, 0.8333, 0.4866], ["N", 1.0, 0.3333, 0.4866], ["Ga", 0.1667, 0.6667, 0.4438], ["Ga", 0.3333, 1.0, 0.4438], ["Ga", 0.1667, 0.1667, 0.4438], ["Ga", 0.3333, 0.5, 0.4438], ["Ga", 0.5, 0.8333, 0.4438], ["Ga", 0.5, 0.3333, 0.4438], ["Ga", 0.6667, 0.6667, 0.4438], ["Ga", 0.8333, 1.0, 0.4438], ["Ga", 0.6667, 0.1667, 0.4438], ["Ga", 0.8333, 0.5, 0.4438], ["Ga", 0.0, 0.8333, 0.4438], ["Ga", 1.0, 0.3333, 0.4438], ["N", 0.0, 0.5, 0.4298], ["N", 0.1667, 0.8333, 0.4298], ["N", 0.0, 0.0, 0.4298], ["N", 0.1667, 0.3333, 0.4298], ["N", 0.3333, 0.6667, 0.4298], ["N", 0.3333, 0.1667, 0.4298], ["N", 0.5, 0.5, 0.4298], ["N", 0.6667, 0.8333, 0.4298], ["N", 0.5, 0.0, 0.4298], ["N", 0.6667, 0.3333, 0.4298], ["N", 0.8333, 0.6667, 0.4298], ["N", 0.8333, 0.1667, 0.4298], ["Ga", 0.0, 0.5, 0.3869], ["Ga", 0.1667, 0.8333, 0.3869], ["Ga", 0.0, 0.0, 0.3869], ["Ga", 0.1667, 0.3333, 0.3869], ["Ga", 0.3333, 0.6667, 0.3869], ["Ga", 0.3333, 0.1667, 0.3869], ["Ga", 0.5, 0.5, 0.3869], ["Ga", 0.6667, 0.8333, 0.3869], ["Ga", 0.5, 0.0, 0.3869], ["Ga", 0.6667, 0.3333, 0.3869], ["Ga", 0.8333, 0.6667, 0.3869], ["Ga", 0.8333, 0.1667, 0.3869], ["N", 0.1667, 0.6667, 0.3729], ["N", 0.3333, 1.0, 0.3729], ["N", 0.1667, 0.1667, 0.3729], ["N", 0.3333, 0.5, 0.3729], ["N", 0.5, 0.8333, 0.3729], ["N", 0.5, 0.3333, 0.3729], ["N", 0.6667, 0.6667, 0.3729], ["N", 0.8333, 1.0, 0.3729], ["N", 0.6667, 0.1667, 0.3729], ["N", 0.8333, 0.5, 0.3729], ["N", 0.0, 0.8333, 0.3729], ["N", 1.0, 0.3333, 0.3729], ["H", 0.3333, 1.0, 0.3506], ["H", 0.1667, 0.1667, 0.3506], ["H", 0.3333, 0.5, 0.3506], ["H", 0.5, 0.8333, 0.3506], ["H", 0.6667, 0.6667, 0.3506], ["H", 0.6667, 0.1667, 0.3506], ["H", 0.8333, 0.5, 0.3506], ["H", 0.0, 0.8333, 0.3506], ["H", 1.0, 0.3333, 0.3506], ["Ga", 0.9972, 0.4953, 0.0047], ["Ga", 0.1637, 0.8299, 0.005], ["Ga", 0.9999, 0.0044, 0.9984], ["Ga", 0.1714, 0.3337, 0.9989], ["Ga", 0.3309, 0.6694, 0.0007], ["Ga", 0.3306, 0.1627, 0.0001], ["Ga", 0.5022, 0.5036, 0.0082], ["Ga", 0.6611, 0.8343, 0.9974], ["Ga", 0.4953, 0.9989, 0.0017], ["Ga", 0.6697, 0.3445, 0.0015], ["Ga", 0.8377, 0.6746, 0.9967], ["Ga", 0.8301, 0.1642, 0.001], ["N", 0.1659, 0.6632, 0.0168], ["N", 0.3299, 0.9989, 0.0158], ["N", 0.1672, 0.1681, 0.0142], ["N", 0.3341, 0.5041, 0.0142], ["N", 0.4976, 0.8319, 0.0145], ["N", 0.4967, 0.3333, 0.0149], ["N", 0.6698, 0.671, 0.0133], ["N", 0.8292, 0.9963, 0.0136], ["N", 0.6646, 0.1717, 0.0143], ["N", 0.8364, 0.5092, 0.015], ["N", 0.9985, 0.8374, 0.0143], ["N", 0.0024, 0.3295, 0.0146], ["Ga", 0.1671, 0.6664, 0.0584], ["Ga", 0.3334, 0.0004, 0.0577], ["Ga", 0.1661, 0.1662, 0.0564], ["Ga", 0.331, 0.5003, 0.0575], ["Ga", 0.5003, 0.8331, 0.0568], ["Ga", 0.4992, 0.3312, 0.0578], ["Ga", 0.6702, 0.6703, 0.0568], ["Ga", 0.8331, 0.9991, 0.0561], ["Ga", 0.6667, 0.1672, 0.0568], ["Ga", 0.8337, 0.5024, 0.0572], ["Ga", 0.9986, 0.8341, 0.0566], ["Ga", 0.0004, 0.3317, 0.057], ["N", 0.0, 0.5, 0.0709], ["N", 0.1667, 0.8333, 0.0709], ["N", 0.0, 0.0, 0.0709], ["N", 0.1667, 0.3333, 0.0709], ["N", 0.3333, 0.6667, 0.0709], ["N", 0.3333, 0.1667, 0.0709], ["N", 0.5, 0.5, 0.0709], ["N", 0.6667, 0.8333, 0.0709], ["N", 0.5, 0.0, 0.0709], ["N", 0.6667, 0.3333, 0.0709], ["N", 0.8333, 0.6667, 0.0709], ["N", 0.8333, 0.1667, 0.0709], ["Ga", 0.0, 0.5, 0.1137], ["Ga", 0.1667, 0.8333, 0.1137], ["Ga", 0.0, 0.0, 0.1137], ["Ga", 0.1667, 0.3333, 0.1137], ["Ga", 0.3333, 0.6667, 0.1137], ["Ga", 0.3333, 0.1667, 0.1137], ["Ga", 0.5, 0.5, 0.1137], ["Ga", 0.6667, 0.8333, 0.1137], ["Ga", 0.5, 0.0, 0.1137], ["Ga", 0.6667, 0.3333, 0.1137], ["Ga", 0.8333, 0.6667, 0.1137], ["Ga", 0.8333, 0.1667, 0.1137], ["N", 0.1667, 0.6667, 0.1278], ["N", 0.3333, 1.0, 0.1278], ["N", 0.1667, 0.1667, 0.1278], ["N", 0.3333, 0.5, 0.1278], ["N", 0.5, 0.8333, 0.1278], ["N", 0.5, 0.3333, 0.1278], ["N", 0.6667, 0.6667, 0.1278], ["N", 0.8333, 1.0, 0.1278], ["N", 0.6667, 0.1667, 0.1278], ["N", 0.8333, 0.5, 0.1278], ["N", 0.0, 0.8333, 0.1278], ["N", 1.0, 0.3333, 0.1278], ["Ga", 0.1667, 0.6667, 0.1706], ["Ga", 0.3333, 1.0, 0.1706], ["Ga", 0.1667, 0.1667, 0.1706], ["Ga", 0.3333, 0.5, 0.1706], ["Ga", 0.5, 0.8333, 0.1706], ["Ga", 0.5, 0.3333, 0.1706], ["Ga", 0.6667, 0.6667, 0.1706], ["Ga", 0.8333, 1.0, 0.1706], ["Ga", 0.6667, 0.1667, 0.1706], ["Ga", 0.8333, 0.5, 0.1706], ["Ga", 0.0, 0.8333, 0.1706], ["Ga", 1.0, 0.3333, 0.1706], ["N", 0.0, 0.5, 0.1846], ["N", 0.1667, 0.8333, 0.1846], ["N", 0.0, 0.0, 0.1846], ["N", 0.1667, 0.3333, 0.1846], ["N", 0.3333, 0.6667, 0.1846], ["N", 0.3333, 0.1667, 0.1846], ["N", 0.5, 0.5, 0.1846], ["N", 0.6667, 0.8333, 0.1846], ["N", 0.5, 0.0, 0.1846], ["N", 0.6667, 0.3333, 0.1846], ["N", 0.8333, 0.6667, 0.1846], ["N", 0.8333, 0.1667, 0.1846], ["Ga", 0.0, 0.5, 0.2275], ["Ga", 0.1667, 0.8333, 0.2275], ["Ga", 0.0, 0.0, 0.2275], ["Ga", 0.1667, 0.3333, 0.2275], ["Ga", 0.3333, 0.6667, 0.2275], ["Ga", 0.3333, 0.1667, 0.2275], ["Ga", 0.5, 0.5, 0.2275], ["Ga", 0.6667, 0.8333, 0.2275], ["Ga", 0.5, 0.0, 0.2275], ["Ga", 0.6667, 0.3333, 0.2275], ["Ga", 0.8333, 0.6667, 0.2275], ["Ga", 0.8333, 0.1667, 0.2275], ["N", 0.1667, 0.6667, 0.2415], ["N", 0.3333, 1.0, 0.2415], ["N", 0.1667, 0.1667, 0.2415], ["N", 0.3333, 0.5, 0.2415], ["N", 0.5, 0.8333, 0.2415], ["N", 0.5, 0.3333, 0.2415], ["N", 0.6667, 0.6667, 0.2415], ["N", 0.8333, 1.0, 0.2415], ["N", 0.6667, 0.1667, 0.2415], ["N", 0.8333, 0.5, 0.2415], ["N", 0.0, 0.8333, 0.2415], ["N", 1.0, 0.3333, 0.2415], ["H", 0.3333, 1.0, 0.2638], ["H", 0.1667, 0.1667, 0.2638], ["H", 0.3333, 0.5, 0.2638], ["H", 0.5, 0.8333, 0.2638], ["H", 0.6667, 0.6667, 0.2638], ["H", 0.6667, 0.1667, 0.2638], ["H", 0.8333, 0.5, 0.2638], ["H", 0.0, 0.8333, 0.2638], ["H", 1.0, 0.3333, 0.2638], ["O", 0.1564, 0.541, 0.7759], ["O", 0.5878, 0.1142, 0.8486], ["Sm", 0.4843, 0.853, 0.6858], ["O", 0.8747, 0.3627, 0.8389], ["Sm", 0.0727, 0.0964, 0.8702], ["O", 0.7283, 0.6491, 0.7222], ["O", 0.109, 0.3292, 0.8841], ["Si", 0.6848, 0.5708, 0.8047], ["O", 0.6305, 0.3272, 0.651], ["O", 0.8996, 0.5492, 0.7626], ["Sm", 0.0058, 0.2761, 0.9319], ["O", 0.7734, 0.1051, 0.8135], ["O", 0.5014, 0.4865, 0.8959], ["O", 0.2408, 0.3087, 0.7184], ["Sm", 0.5011, 0.6592, 0.8658], ["O", 0.6881, 0.9461, 0.7206], ["O", 0.7093, 0.2708, 0.7682], ["O", 0.1732, 0.7792, 0.7641], ["O", 0.0015, 0.8795, 0.8947], ["Si", 0.409, 0.1412, 0.7171], ["Si", 0.73, 0.9426, 0.8164], ["O", 0.4715, 0.0088, 0.7989], ["O", 0.1545, 0.5355, 0.845], ["O", 0.2591, 0.1006, 0.8389], ["Sm", 0.5805, 0.7059, 0.7488], ["O", 0.8471, 0.3262, 0.9119], ["Si", 0.5916, 0.4186, 0.8834], ["O", 0.906, 0.0858, 0.9018], ["O", 0.511, 0.0747, 0.7181], ["Sm", 0.9578, 0.7769, 0.7467], ["O", 0.7566, 0.5348, 0.8846], ["Sm", 0.0088, 0.5549, 0.8108], ["O", 0.5722, 0.4098, 0.7951], ["O", 0.3515, 0.8904, 0.8466], ["Sm", 0.2153, 0.9218, 0.8058], ["O", 0.339, 0.1556, 0.9605], ["Sm", 0.1898, 0.7176, 0.8761], ["O", 0.2077, 0.3514, 0.9593], ["O", 0.1659, 0.3175, 0.6563], ["Sm", 0.4074, 0.0962, 0.8778], ["O", 0.5022, 0.4701, 0.6554], ["O", 0.576, 0.8708, 0.8342], ["O", 0.4505, 0.4728, 0.7531], ["Sm", 0.994, 0.1024, 0.7866], ["O", 0.2496, 0.1557, 0.9024], ["Si", 0.3249, 0.3168, 0.748], ["O", 0.0685, 0.7525, 0.837], ["O", 0.0437, 0.935, 0.7849], ["Sm", 0.6175, 0.043, 0.7605], ["O", 0.4993, 0.2959, 0.6986], ["Sm", 0.1631, 0.9617, 0.934], ["Sm", 0.2702, 0.5, 0.6888], ["Si", 0.1423, 0.6502, 0.9518], ["O", 0.4061, 0.2196, 0.7481], ["O", 0.8608, 0.942, 0.8331], ["O", 0.5466, 0.0296, 0.6544], ["Sm", 0.7348, 0.2214, 0.6786], ["O", 0.2925, 0.6644, 0.9598], ["O", 0.4042, 0.7696, 0.7512], ["Si", 0.0098, 0.8134, 0.6641], ["O", 0.0101, 0.0179, 0.9585], ["O", 0.8223, 0.1662, 0.9616], ["Sm", 0.3585, 0.3142, 0.8183], ["O", 0.3428, 0.1913, 0.6522], ["O", 0.6781, 0.3838, 0.9627], ["O", 0.5335, 0.3341, 0.853], ["O", 0.3311, 0.6739, 0.6558], ["O", 0.909, 0.1643, 0.6953], ["Sm", 0.4738, 0.8444, 0.9276], ["Sm", 0.819, 0.8741, 0.9277], ["O", 0.7016, 0.891, 0.7827], ["Sm", 0.8532, 0.7391, 0.8564], ["O", 0.0076, 0.956, 0.6513], ["O", 0.3579, 0.6863, 0.894], ["O", 0.0959, 0.2555, 0.8304], ["O", 0.8697, 0.1605, 0.7521], ["O", 0.7952, 0.3843, 0.7108], ["Si", 0.1642, 0.3973, 0.8517], ["O", 0.1723, 0.5907, 0.7213], ["Si", 0.5012, 0.9678, 0.8311], ["O", 0.8807, 0.3284, 0.642], ["Si", 0.2333, 0.6752, 0.7533], ["O", 0.6298, 0.6389, 0.8286], ["O", 0.4822, 0.9906, 0.9627], ["Sm", 0.6828, 0.6746, 0.678], ["O", 0.8039, 0.5541, 0.8217], ["Sm", 0.6433, 0.1833, 0.9402], ["O", 0.5568, 0.2943, 0.9078], ["O", 0.1475, 0.8153, 0.6526], ["Si", 0.8555, 0.0622, 0.7235], ["Sm", 0.8415, 0.5239, 0.9291], ["O", 0.7054, 0.7759, 0.8871], ["O", 0.3042, 0.9115, 0.9075], ["Sm", 0.371, 0.3324, 0.9319], ["Sm", 0.6806, 0.2924, 0.8157], ["O", 0.0815, 0.6379, 0.9192], ["O", 0.4892, 0.6566, 0.7016], ["O", 0.3303, 0.449, 0.8482], ["O", 0.737, 0.6608, 0.7756], ["Sm", 0.6658, 0.436, 0.7443], ["O", 0.2224, 0.2563, 0.7761], ["O", 0.6046, 0.0441, 0.902], ["O", 0.0129, 0.5022, 0.9642], ["O", 0.2552, 0.0471, 0.7061], ["Sm", 0.9519, 0.4023, 0.7421], ["Sm", 0.8031, 0.1848, 0.8725], ["O", 0.6573, 0.8416, 0.6565], ["O", 0.9596, 0.0049, 0.7316], ["O", 0.6322, 0.8172, 0.9579], ["O", 0.9876, 0.818, 0.6979], ["Sm", 0.1137, 0.1193, 0.6879], ["Si", 0.4892, 0.3182, 0.6636], ["O", 0.8437, 0.698, 0.9568], ["O", 0.1458, 0.7886, 0.9654], ["O", 0.8658, 0.6786, 0.6506]]}, "definitions": "The barrier for holes is the channel's valence edge less the insulator's, and that for electrons is the insulator's conduction edge less the channel's. By our own rule, the glass's valence edge passes over one filled level for every 20 anions, which in oxides usually puts it 0.2 to 0.7 eV under the highest, and with nitrogen can put it further. Its conduction edge passes over up to as many empty levels that are spread over fewer than ten atoms.", "run_times": ["r²SCAN and HSE06 on the channel's crystal in our DFT code (4 atoms): 11 s on 16 vCPUs (Intel Xeon).", "melt, quench and vibrations of the glass with PET-MAD, 6 runs (98 atoms): 965 to 2,039 s each on 4 vCPUs (AMD EPYC, Intel Xeon).", "r²SCAN relaxation of the glass in our DFT code, 6 runs (98 atoms): 148 to 1,023 s each on 16 vCPUs (Intel Xeon).", "levels of the glass in our DFT code, once with HSE06 and twice with dielectric-dependent PBE0, 6 runs (98 atoms): 251 to 638 s each on 16 vCPUs (Intel Xeon).", "melt and quench of the insulator on the channel with PET-MAD, 10 runs (283 atoms): 1,147 to 3,467 s each on 16 vCPUs (AMD EPYC).", "r²SCAN relaxation of the stack in our DFT code, 10 runs (373 atoms): 385 to 1,475 s each on 16 vCPUs (AMD EPYC, Intel Xeon)."]}